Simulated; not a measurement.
{"series": "Fe adatoms on metals' fcc (110) faces", "what_changes": "the substrate's metal", "about": "These values are gathered from the members' own records, and the series may have further members that aren't given here. A pair of members is compared in the methods that have both. The methods disagree on it if two put it in opposite orders, each by more than any stated margin, and it's otherwise too close to tell if one is within that margin. Signs are counted likewise. A percentage is null where the mean size is within the margin. Agreement between methods doesn't show that they're right.", "quantities": [{"quantity": "barrier for hopping, in the easiest direction, in eV", "methods_and_checks": ["Plane-wave PAW in the DFT code. Sites and paths were searched on a learned potential that was corrected to each member's first method, and were converged in every semilocal one, while any hybrid's values are single points. A barrier for hopping is the highest saddle on the lowest route that was found from the adatom's lowest site to a copy of it, less that site's energy. On flat faces, mostly of metals, r²SCAN+rVV10's barriers have a median error of 26% against 87 measurements, which misses our mark of 20%."], "members": [{"member": "Cu(110)", "note": "Its own record lists a doubt, and the adatom is only metastable on the surface.", "r²SCAN+rVV10": 0.402, "PBEsol": 0.339}, {"member": "Rh(110)", "note": "Its own record lists a doubt.", "PBEsol": 0.452, "r²SCAN+rVV10": 0.45, "RPBE": 0.409}, {"member": "Ag(110)", "r²SCAN+rVV10": 0.36, "PBEsol": 0.367, "RPBE": 0.301}, {"member": "Ir(110)", "note": "Its own record lists a doubt.", "PBEsol": 0.68, "r²SCAN+rVV10": 0.706, "RPBE": 0.613}], "agreement": {"margin": 0.02, "all methods": {"on_each_member's_sign": {"agree": 4, "disagree": 0}, "on_each_pair's_order": {"agree": 5, "disagree": 1}}, "PBEsol against r²SCAN+rVV10": {"on_each_member's_sign": {"agree": 4, "disagree": 0}, "on_each_pair's_order": {"agree": 5, "disagree": 1}, "mean_difference": -0.02, "mean_absolute_difference_as_percent_of_the_mean_size": 5.1, "mean_absolute_difference_in_changes_between_members_as_percent_of_their_mean_size": 21.9}, "RPBE against r²SCAN+rVV10": {"on_each_member's_sign": {"agree": 3, "disagree": 0}, "on_each_pair's_order": {"agree": 3, "disagree": 0}, "mean_difference": -0.0643, "mean_absolute_difference_as_percent_of_the_mean_size": 12.7, "mean_absolute_difference_in_changes_between_members_as_percent_of_their_mean_size": 15.0}}}, {"quantity": "barrier for hopping, in any other direction, in eV", "methods_and_checks": ["Plane-wave PAW in the DFT code. Sites and paths were searched on a learned potential that was corrected to each member's first method, and were converged in every semilocal one, while any hybrid's values are single points. A barrier for hopping is the highest saddle on the lowest route that was found from the adatom's lowest site to a copy of it, less that site's energy. On flat faces, mostly of metals, r²SCAN+rVV10's barriers have a median error of 26% against 87 measurements, which misses our mark of 20%."], "members": [{"member": "Cu(110)", "note": "Its own record lists a doubt, and the adatom is only metastable on the surface.", "r²SCAN+rVV10": 1.519, "PBEsol": 1.663, "RPBE": 1.323}, {"member": "Rh(110)", "note": "Its own record lists a doubt.", "PBEsol": 1.51, "r²SCAN+rVV10": 1.556, "RPBE": 1.268}, {"member": "Ag(110)", "r²SCAN+rVV10": 1.343, "PBEsol": 1.487, "RPBE": 1.12}, {"member": "Ir(110)", "note": "Its own record lists a doubt.", "PBEsol": 1.495, "r²SCAN+rVV10": 1.514, "RPBE": 1.259}], "agreement": {"margin": 0.02, "all methods": {"on_each_member's_sign": {"agree": 4, "disagree": 0}, "on_each_pair's_order": {"agree": 2, "disagree": 1, "too_close_to_tell": 3}}, "PBEsol against r²SCAN+rVV10": {"on_each_member's_sign": {"agree": 4, "disagree": 0}, "on_each_pair's_order": {"agree": 2, "disagree": 1, "too_close_to_tell": 3}, "mean_difference": 0.0558, "mean_absolute_difference_as_percent_of_the_mean_size": 6.0, "mean_absolute_difference_in_changes_between_members_as_percent_of_their_mean_size": 113.8}, "RPBE against r²SCAN+rVV10": {"on_each_member's_sign": {"agree": 4, "disagree": 0}, "on_each_pair's_order": {"agree": 3, "disagree": 1, "too_close_to_tell": 2}, "mean_difference": -0.24, "mean_absolute_difference_as_percent_of_the_mean_size": 16.2, "mean_absolute_difference_in_changes_between_members_as_percent_of_their_mean_size": 47.8}}}, {"quantity": "barrier for exchange with a surface atom, in eV", "methods_and_checks": ["Plane-wave PAW in the DFT code. Sites and paths were searched on a learned potential that was corrected to each member's first method, and were converged in every semilocal one, while any hybrid's values are single points. In an exchange the adatom takes a surface atom's place, and that atom becomes the adatom. On flat faces, mostly of metals, r²SCAN+rVV10's barriers have a median error of 26% against 87 measurements, which misses our mark of 20%."], "members": [{"member": "Cu(110)", "note": "Its own record lists a doubt, and the adatom is only metastable on the surface.", "r²SCAN+rVV10": 0.425, "PBEsol": 0.353, "RPBE": 0.324}, {"member": "Rh(110)", "note": "Its own record lists a doubt.", "PBEsol": 0.81, "r²SCAN+rVV10": 0.663, "RPBE": 0.678}, {"member": "Ag(110)", "r²SCAN+rVV10": 0.337, "PBEsol": 0.345, "RPBE": 0.258}, {"member": "Ir(110)", "note": "Its own record lists a doubt.", "PBEsol": 1.225, "r²SCAN+rVV10": 1.167, "RPBE": 1.062}], "agreement": {"margin": 0.02, "all methods": {"on_each_member's_sign": {"agree": 4, "disagree": 0}, "on_each_pair's_order": {"agree": 5, "disagree": 0, "too_close_to_tell": 1}}, "PBEsol against r²SCAN+rVV10": {"on_each_member's_sign": {"agree": 4, "disagree": 0}, "on_each_pair's_order": {"agree": 5, "disagree": 0, "too_close_to_tell": 1}, "mean_difference": 0.0353, "mean_absolute_difference_as_percent_of_the_mean_size": 11.0, "mean_absolute_difference_in_changes_between_members_as_percent_of_their_mean_size": 25.9}, "RPBE against r²SCAN+rVV10": {"on_each_member's_sign": {"agree": 4, "disagree": 0}, "on_each_pair's_order": {"agree": 6, "disagree": 0}, "mean_difference": -0.0675, "mean_absolute_difference_as_percent_of_the_mean_size": 11.6, "mean_absolute_difference_in_changes_between_members_as_percent_of_their_mean_size": 14.0}}}, {"quantity": "adsorption energy, in eV", "methods_and_checks": ["Plane-wave PAW in the DFT code. Sites and paths were searched on a learned potential that was corrected to each member's first method, and were converged in every semilocal one, while any hybrid's values are single points. An adsorption energy is from the clean slab and the free atom, and is negative where the atom binds. Against 26 measured adsorption energies of metal atoms, nearly all on metals, r²SCAN+rVV10's median error is 26% (0.53 eV; always guessing the measured median gives 15%), and it binds too strongly in 21. That misses our mark of 10%."], "members": [{"member": "Cu(110)", "note": "Its own record lists a doubt, and the adatom is only metastable on the surface.", "r²SCAN+rVV10": -3.678, "PBEsol": -4.042, "RPBE": -2.952}, {"member": "Rh(110)", "note": "Its own record lists a doubt.", "PBEsol": -5.437, "r²SCAN+rVV10": -4.951, "RPBE": -4.199}, {"member": "Ag(110)", "r²SCAN+rVV10": -3.125, "PBEsol": -3.442, "RPBE": -2.395}, {"member": "Ir(110)", "note": "Its own record lists a doubt.", "PBEsol": -5.849, "r²SCAN+rVV10": -5.444, "RPBE": -4.596}], "agreement": {"margin": 0.02, "all methods": {"on_each_member's_sign": {"agree": 4, "disagree": 0}, "on_each_pair's_order": {"agree": 6, "disagree": 0}}, "PBEsol against r²SCAN+rVV10": {"on_each_member's_sign": {"agree": 4, "disagree": 0}, "on_each_pair's_order": {"agree": 6, "disagree": 0}, "mean_difference": -0.393, "mean_absolute_difference_as_percent_of_the_mean_size": 9.1, "mean_absolute_difference_in_changes_between_members_as_percent_of_their_mean_size": 6.7}, "RPBE against r²SCAN+rVV10": {"on_each_member's_sign": {"agree": 4, "disagree": 0}, "on_each_pair's_order": {"agree": 6, "disagree": 0}, "mean_difference": 0.764, "mean_absolute_difference_as_percent_of_the_mean_size": 17.8, "mean_absolute_difference_in_changes_between_members_as_percent_of_their_mean_size": 4.7}}}]}